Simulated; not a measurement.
{"reaction": "AsH2(tBu) → AsH3 + Me2C=CH2", "what": "β-Hydride elimination from tBu in (tert-butyl)arsine, in the gas", "ligands": {"tBu": "tert-butyl"}, "about": "Each species is calculated as one uncharged molecule in vacuum, in its lowest form found, whatever its form in a real solid, liquid or vapour. Molecules are chosen to fill series, and some have never been made.", "series": ["β-Hydride elimination from tBu in MH2(tBu), in the gas", "β-Hydride elimination from X in AsH2X, in the gas"], "method": {"program": "The DFT code, in Gaussian basis sets, with all electrons and scalar relativity (X2C).", "structures": "Shapes, conformers and spins were searched with the learned potential OrbMol-v2. The lowest few of each spin were then relaxed in PBE0-D3(BJ), which also gave the harmonic vibrations. That used x2c-TZVPPall on C and H, and the energies' basis on other atoms.", "energies": "Single points on those structures, each with a search for lower electronic states, in x2c-TZVPPall (quadruple zeta from K on) with added diffuse functions, and with no counterpoise correction. Open shells are unrestricted, and so is a singlet where that lowers it. Each species has the spin that is lowest in ωB97M-V, which is the main method. ωB97M(2) is a double hybrid.", "CCSD(T)": "On restricted Hartree–Fock orbitals, in x2c-TZVPPall, plus MP2's change on going to x2c-QZVPPall with added diffuse functions. Hf to Hg instead have cc-pwCVTZ-PP and cc-pwCVQZ-PP, with core potentials. The valence is correlated, with any shells just under it, and the rest is frozen. It isn't extrapolated to a complete basis.", "thermal_terms": "An ideal gas at 1 bar, of rigid rotors with PBE0-D3(BJ)'s unscaled harmonic vibrations. The entropy of modes under about 100 cm⁻¹ is damped by Grimme's formula. Only one conformer counts, so entropies and free energies of floppy molecules are rough. All the methods share these terms, and the spin–orbit shift.", "charges_and_bond_orders": "Intrinsic charges and spin populations come from the DFT code's own form of intrinsic atomic orbitals, and bond orders are Wiberg–Mayer indices in similar orbitals.", "spin_orbit_coupling": "Only degenerate radicals' first-order lowering is counted, from their PBE0 orbitals, or for a free atom from the DFT code's built-in PBE atom."}, "check_against_measurements": "This kind of step is unchecked, as the check had no such case. On 16 measured enthalpies of reductive elimination (of H2, CH4, SiH4 or a halogen, mostly from groups 13 and 14), ωB97M-V is off by a mean of 11 kJ/mol (3.7%), and passes the marks that were set beforehand.", "check_of_the_search": "Of 139 random reactions that were searched again, with 2.5 times the effort and other random starts, 0 of 263 species and 2 of 32 saddles came out over 4 kJ/mol lower. The largest fall in a barrier was 41 kJ/mol (13%). The reaction enthalpies moved by a mean of 0.1 kJ/mol (0.04%). That leaves out 1 whose repeat hadn't ended.", "products_less_reactants": {"enthalpy_at_298_K_kJ_per_mol": {"ωB97M-V": 80.5, "PBE0-D3(BJ)": 88.7, "r²SCAN-D4": 80.1, "ωB97M(2)": 85.5, "CCSD(T)": 83.2}, "agreement": "The 5 values agree on its sign. They span 9 kJ/mol, or 11% of ωB97M-V's.", "its_parts_kJ_per_mol": {"ωB97M-V electronic energy": 96.0, "spin–orbit shift": 0.0, "PBE0-D3(BJ) zero-point energy": -19.3, "heating to 298 K": 3.8}, "PBE0-D3(BJ)_entropy_at_298_K_J_per_mol_K": 158, "ωB97M-V_Gibbs_energy_at_1_bar_kJ_per_mol": {"298 K": 33, "500 K": 2, "700 K": -29}, "D3(BJ)_dispersion's_part_of_PBE0's_value_kJ_per_mol": 13.7}, "barrier": {"path": "One step, in the reactant's spin, in which a hydrogen moves from the ligand's β carbon to the centre, through a four-membered ring. No other mechanism was searched, and one may be faster.", "no_result": "In 48 tries the learned potential OrbMol-v2 found no saddle point that joins these reactants and products. That doesn't show that there is none."}, "species": [{"species": "AsH2(tBu)", "name": "(tert-butyl)arsine", "formula": "C4H11As", "spin": "singlet", "starts_relaxed": {"by the learned potential": 24, "by DFT, until clearly higher": 1}, "in_PBE0-D3(BJ)": {"bonds_to_the_centre": [{"ligand": "H", "count": 2, "distances_Å": {"As–H": 1.522}, "bond_order": 0.98, "relaxed_force_constant_N_per_m": 277, "ligand's_intrinsic_charge_e": -0.03}, {"ligand": "tBu", "count": 1, "distances_Å": {"As–C": 1.999}, "bond_order": 0.93, "relaxed_force_constant_N_per_m": 210, "ligand's_intrinsic_charge_e": -0.1}], "angles_degrees": {"C–As–H": [96], "H–As–H": [92]}, "centre's_charge_e": {"intrinsic": 0.17, "Bader": 0.78}, "dipole_moment_D": 1.11, "highest_filled_level_eV": -7.02, "orbital_gap_eV": 6.68, "zero_point_energy_kJ_per_mol": 359.8, "entropy_at_298_K_J_per_mol_K": 355, "strongest_harmonic_infrared_bands_[cm⁻¹,km/mol]": [[2172, 100], [2185, 114], [3022, 61], [3030, 48], [3098, 67]], "atoms_Å": "As 0.000 0.000 0.000; H 0.376 1.442 -0.311; H -0.276 0.331 1.460; C -1.885 0.188 -2.120; C -1.900 0.164 -0.598; C -2.628 -1.076 -0.098; C -2.561 1.420 -0.056; H -1.357 1.064 -2.503; H -2.910 0.225 -2.503; H -1.408 -0.703 -2.534; H -2.644 -1.121 0.993; H -3.667 -1.064 -0.444; H -2.166 -1.994 -0.469; H -2.046 2.321 -0.394; H -3.599 1.477 -0.402; H -2.571 1.428 1.036"}}, {"species": "AsH3", "name": "arsine", "formula": "H3As", "spin": "singlet", "starts_relaxed": {"by the learned potential": 16, "by DFT, until clearly higher": 3}, "in_PBE0-D3(BJ)": {"bonds_to_the_centre": [{"ligand": "H", "count": 3, "distances_Å": {"As–H": 1.518}, "bond_order": 1.0, "relaxed_force_constant_N_per_m": 284, "ligand's_intrinsic_charge_e": -0.01}], "angles_degrees": {"H–As–H": [92]}, "centre's_charge_e": {"intrinsic": 0.03, "Bader": 0.8}, "dipole_moment_D": 0.23, "highest_filled_level_eV": -7.91, "orbital_gap_eV": 7.56, "zero_point_energy_kJ_per_mol": 57.3, "entropy_at_298_K_J_per_mol_K": 223, "strongest_harmonic_infrared_bands_[cm⁻¹,km/mol]": [[924, 24], [1016, 21], [2198, 75], [2213, 201]], "atoms_Å": "As 0.000 0.000 0.000; H -1.062 0.108 -1.080; H -0.704 1.030 0.864; H 0.853 1.067 -0.663"}}, {"species": "Me2C=CH2", "name": "isobutene", "formula": "C4H8", "smiles": "C=C(C)C", "spin": "singlet"}], "run_times": ["search over shapes, conformers and spins, with the learned potential OrbMol-v2, 3 runs (4 to 16 atoms): 14 to 69 s each on 4 vCPUs (AMD EPYC, Intel Xeon).", "PBE0-D3(BJ) relaxations and vibrations, in the DFT code (16 atoms): 43 s on 8 vCPUs (AMD EPYC).", "single points in four functionals, with PBE0's charges and bond orders, in the DFT code (16 atoms): 44 s on 8 vCPUs (AMD EPYC).", "PBE0-D3(BJ) relaxations and vibrations, in the DFT code, 2 runs (4 to 12 atoms): 16 to 24 s each on 4 vCPUs (AMD EPYC).", "single points in four functionals, with PBE0's charges and bond orders, in the DFT code, 2 runs (4 to 12 atoms): 10 to 53 s each on 4 vCPUs (AMD EPYC).", "CCSD(T) in a triple-zeta basis, and MP2 in a quadruple-zeta one, in the DFT code (16 atoms): 55 s on 16 vCPUs (AMD EPYC).", "CCSD(T) in a triple-zeta basis, and MP2 in a quadruple-zeta one, in the DFT code (4 atoms): 5 s on 4 vCPUs (AMD EPYC).", "CCSD(T) in a triple-zeta basis, and MP2 in a quadruple-zeta one, in the DFT code (12 atoms): 16 s on 8 vCPUs (AMD EPYC).", "search for the saddle point, with the learned potential OrbMol-v2 (16 atoms): 686 s on 4 vCPUs (AMD EPYC)."]}